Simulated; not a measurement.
{"formula": "Cu2GaSbS4", "space_group": "Pmn2_1", "property": "orbital make-up of the electronic states", "method": {"name": "r²SCAN, with Löwdin's projections of the states", "program": "our DFT code", "known_error": "In our tests on 61 crystals, our DFT code and VASP agreed within 0.05 eV on a centre and 1 point on a share nine times in ten, but another choice of orbitals often changes a share by 10 to 60% of itself, and typically moves a centre by 0.1 eV, or by 0.3 for an early metal's d and 0.7 for a metal's p."}, "notes": ["Our DFT code projects the states on free atoms' orbitals, made orthogonal by Löwdin's method, and our own script averages over energy, so counts and shares are approximate.", "A shell's centre is the mean energy of the middle 80% of its filled states, over all its element's atoms, and its marks are the means around their 10% and 90% points. Its count includes its share of the bonds, so a formally empty shell has one too.", "Energies are from the valence-band top, and states are counted down to −12 eV, or −17 for Ga 4s, Ga 4p, Sb 5s, Sb 5p and S 3p. A shell may have gaps between its marks, so its centre is a mean and needn't be a level. Weight in a distant band can pull a mark far out, and the centre too.", "The shares of the highest filled and the lowest empty state are means over any states that are degenerate with them. Those within 0.3 eV can differ, since a flatter band nearby can outweigh that state.", "The rest of the states lies in shells that aren't named, such as most elements' outer s, or in no orbital, as between the atoms. Most metals' empty p shells aren't projected on, so their neighbours' counts and shares take in part of that weight.", "These states are calculated without spin–orbit coupling, which would split Sb 5p.", "The remaining notes are on the crystal's structure and ground state.", "r²SCAN puts Cu's and Ag's filled d levels too high, so such a compound's gap is typically 0.6 to 1.1 eV too narrow, and can close."], "values": {"filled_shells": {"Cu 3d": {"electrons_per_atom": 9.7, "centre_eV": -1.85, "lower_mark_eV": -3.9, "upper_mark_eV": -0.7}, "Ga 4s": {"electrons_per_atom": 1.0, "centre_eV": -8.75, "lower_mark_eV": -14.6, "upper_mark_eV": -4.5}, "Ga 4p": {"electrons_per_atom": 1.7, "centre_eV": null, "lower_mark_eV": null, "upper_mark_eV": -1.9}, "Sb 5s": {"electrons_per_atom": 1.9, "centre_eV": -8.66, "lower_mark_eV": -12.7, "upper_mark_eV": -1.3}, "Sb 5p": {"electrons_per_atom": 2.3, "centre_eV": null, "lower_mark_eV": null, "upper_mark_eV": -1.3}, "S 3p": {"electrons_per_atom": 4.7, "centre_eV": -3.92, "lower_mark_eV": -6.4, "upper_mark_eV": -0.7}}, "shares_within_0.3_eV_of_the_valence_band_top_percent": {"S 3p": 52, "Cu 3d": 35, "Sb 5s": 6, "Sb 5p": 2, "Ga 4p": 2, "the rest": 3}, "shares_within_0.3_eV_of_the_conduction_band_bottom_percent": {"Sb 5p": 50, "S 3p": 19, "Ga 4p": 6, "Ga 4s": 6, "Cu 3d": 4, "the rest": 14}, "shares_of_the_highest_filled_state_percent": {"S 3p": 50, "Cu 3d": 45, "Sb 5p": 1, "the rest": 4}, "shares_of_the_lowest_empty_state_percent": {"Sb 5p": 51, "S 3p": 18, "Ga 4s": 6, "Cu 3d": 6, "Ga 4p": 4, "the rest": 15}}, "structure": {"cell": {"a": 7.801, "b": 6.525, "c": 6.525}, "sites": [["Cu", "4b", 0.2479, 0.1736, 0], ["Ga", "2a", 0, 0.3195, 0.4976], ["Sb", "2a", 0, 0.6622, 0.9985], ["S", "2a", 0, 0.2931, 0.8517], ["S", "2a", 0, 0.6584, 0.4285], ["S", "4b", 0.2253, 0.1476, 0.3503]], "relaxed_in": "r²SCAN", "starting_structure": "a calculated one from the Alexandria database"}, "ground_state": {"method": "r²SCAN", "program": "our DFT code", "energy_above_hull_meV_per_atom": 113, "magnetic_order": "none"}, "notes_on_the_results": {"notes": ["Part of Ga 4p lies far down, among the s bands, which pull its lower mark down to −13.9 eV, and can pull its centre too, which comes out at −7.30 eV, so neither is given as a value.", "Part of Sb 5p lies far down, among the s bands, which pull its lower mark down to −10.8 eV, and can pull its centre too, which comes out at −4.51 eV, so neither is given as a value."]}, "run_times": {"this_property": ["Our DFT code, r²SCAN single point with density of states (16 atoms, 100 k-points, 567-point k-mesh for the density of states): 48 s on 16 vCPUs (AMD EPYC)."]}}